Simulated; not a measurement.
{"formula": "WNi2Ru", "space_group": "P4/mmm", "property": "orbital make-up of the electronic states", "method": {"name": "r²SCAN, with Löwdin's projections of the states", "program": "our DFT code", "known_error": "In our tests on 61 crystals, our DFT code and VASP agreed within 0.05 eV on a centre and 1 point on a share nine times in ten, but another choice of orbitals often changes a share by 10 to 60% of itself, and typically moves a centre by 0.1 eV, or by 0.3 for an early metal's d and 0.7 for a metal's p."}, "notes": ["Our DFT code projects the states on free atoms' orbitals, made orthogonal by Löwdin's method, and our own script averages over energy, so counts and shares are approximate.", "A shell's centre is the mean energy of the middle 80% of its filled states, over all its element's atoms, and its marks are the means around their 10% and 90% points. Its count includes its share of the bonds, so a formally empty shell has one too.", "Energies are from the Fermi level, and states are counted down to −12 eV, or −17 for W 5d. A shell may have gaps between its marks, so its centre is a mean and needn't be a level. Weight in a distant band can pull a mark far out, and the centre too.", "Densities of states are of both spins, and are converged to about 5%, except beside narrow peaks and in dips. Those at the Fermi level are averaged over about 0.1 eV, so beside a steep edge they take in its tail.", "The rest of the states lies in shells that aren't named, such as most elements' outer s, or in no orbital, as between the atoms. Most metals' empty p shells aren't projected on, so their neighbours' counts and shares take in part of that weight.", "These states are calculated without spin–orbit coupling, which would split W 5d."], "values": {"filled_shells": {"W 5d": {"electrons_per_atom": 4.9, "centre_eV": -3.96, "lower_mark_eV": -6.1, "upper_mark_eV": -1.4}, "Ni 3d": {"electrons_per_atom": 8.8, "centre_eV": -2.47, "lower_mark_eV": -4.5, "upper_mark_eV": -1.0}, "Ru 4d": {"electrons_per_atom": 7.4, "centre_eV": -3.5, "lower_mark_eV": -5.9, "upper_mark_eV": -1.0}}, "states_at_the_fermi_level_per_eV_per_atom": 0.63, "mean_states_per_eV_per_atom_in_ranges_from_the_fermi_level": {"−1.5 to 0 eV": 0.9, "−0.3 to 0 eV": 0.32, "0 to 0.3 eV": 1.0, "0 to 1.5 eV": 0.97}, "shares_at_the_fermi_level_percent": {"W 5d": 42, "Ni 3d": 41, "Ru 4d": 10, "the rest": 6}, "states_at_the_fermi_level_per_eV_per_atom_of_its_element": {"W 5d": 1.06, "Ni 3d": 0.52, "Ru 4d": 0.25}}, "structure": {"cell": {"a": 3.634, "c": 3.781}, "sites": [["W", "1a", 0, 0, 0], ["Ni", "2e", 0, 0.5, 0.5], ["Ru", "1c", 0.5, 0.5, 0]], "relaxed_in": "r²SCAN", "starting_structure": "a calculated one from the Alexandria database"}, "ground_state": {"method": "r²SCAN", "program": "our DFT code", "energy_above_hull_meV_per_atom": 53, "magnetic_order": "none"}, "notes_on_the_results": {"notes": ["Within 1.5 eV of the Fermi level the density of states, per eV and atom and averaged over about 0.1 eV, is highest (1.68) at the lower end of that range. Within 1.5 eV of the Fermi level it is lowest (0.28) at −0.20 eV."]}, "run_times": {"this_property": ["Our DFT code, r²SCAN single point with density of states (4 atoms, 900 k-points, 5,508-point k-mesh for the density of states): 47 s on 4 vCPUs (Intel Xeon)."]}}